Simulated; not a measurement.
{"formula": "CaEuCd2Pb2", "space_group": "P3m1", "property": "relaxed structure and formation energy", "method": {"name": "r²SCAN", "program": "our DFT code", "known_error": "On alloys and other crystals with few anions or none in our tests, it missed measured formation enthalpies by 0.05 eV per atom and volumes by 1.5% on average. Its competing phases and elements may have used any of our builds. Put on one zero, their energies agreed within 0.13 meV per atom in nine of ten, but about one magnetic run in fifty ended in another state."}, "notes": ["A learned potential took the relaxation's first steps, and DFT finished it. No distortion of lower symmetry was looked for, except any that an order of spins or orbitals brings, so the crystal may be unstable against one.", "The values with spin–orbit coupling rest on a further run, with no atom moved and the spins started along c. All the others leave it out. In our tests on six compounds, our DFT code and VASP differed by 0.01 eV per atom on average in the coupling's effect on the formation energy.", "The hull is built from a list of measured and predicted phases of these elements, in the same method. Most of those were relaxed by a learned potential and then loosely by DFT, which in a few left the potential's cell as it was.", "Without spin–orbit coupling, which lowers free atoms of Tl, Pb, Bi and Po, the cohesive energy is too high.", "The states at the Fermi level are averaged over about 0.1 eV.", "A label such as Cd1 counts that element's sites, in the structure's order.", "Our list of phases has no other structure of this formula, so none was compared.", "r²SCAN puts Eu's filled 4f levels too high, which narrows the gap of a compound of divalent Eu or closes it, and its volume can be 5% too small.", "r²SCAN can choose the wrong magnetic order in a metal."], "caution": "Some of these results are doubtful; see the notes after them.", "structure": {"cell": {"a": 4.977, "c": 7.958}, "sites": [["Ca", "1a", 0, 0, 0], ["Eu", "1a", 0, 0, 0.4992], ["Cd", "1b", "1/3", "2/3", 0.1934], ["Cd", "1c", "2/3", "1/3", 0.7021], ["Pb", "1b", "1/3", "2/3", 0.7967], ["Pb", "1c", "2/3", "1/3", 0.2918]], "relaxed_in": "r²SCAN", "before_relaxation": {"source": "a calculated one from the Open Quantum Materials Database", "space_group": "P3m1", "cell": {"a": 5.001, "c": 7.882}, "sites": [["Ca", "1a", 0, 0, 0], ["Eu", "1a", 0, 0, 0.4996], ["Cd", "1b", "1/3", "2/3", 0.1962], ["Cd", "1c", "2/3", "1/3", 0.6965], ["Pb", "1b", "1/3", "2/3", 0.7932], ["Pb", "1c", "2/3", "1/3", 0.2931]]}}, "values": {"formation_energy_eV_per_atom": -0.543, "energy_above_hull_meV_per_atom": 0, "cohesive_energy_eV_per_atom": 2.55, "band_gap_eV": 0.0, "states_at_fermi_level_per_eV_per_atom": 0.13, "unenhanced_sommerfeld_coefficient_mJ_per_K2_per_mol_of_atoms": 0.3, "density_g_per_cm3": 8.09, "volume_Å3_per_atom": 28.45, "magnetic_order": "antiferromagnetic", "kind_of_order_is_decided_in_this_method": false, "net_moment_μB_per_formula_unit": 0.0, "formation_energy_with_spin_orbit_eV_per_atom": -0.554, "band_gap_with_spin_orbit_eV": 0.0, "states_at_fermi_level_with_spin_orbit_per_eV_per_atom": 0.14, "dimensions_of_bonding": 3, "is_polar": true, "nearest_neighbours_Å": {"Cd–Pb": 2.97, "Ca–Cd": 3.26, "Eu–Cd": 3.3}, "neighbours": {"Ca": "6 Cd (3 at 3.26 and 3 at 3.73 Å), 6 Pb (3 at 3.30 and 3 at 3.69 Å) and 2 Eu at 3.97 and 3.99 Å", "Eu": "6 Cd (3 at 3.30 and 3 at 3.77 Å), 6 Pb (3 at 3.31 and 3 at 3.72 Å) and 2 Ca at 3.97 and 3.99 Å", "Cd1": "4 Pb (3 at 2.98 and 1 at 3.16 Å), 3 Ca at 3.26 Å and 3 Eu at 3.77 Å", "Cd2": "4 Pb (3 at 2.97 and 1 at 3.27 Å), 3 Eu at 3.30 Å and 3 Ca at 3.73 Å", "Pb1": "4 Cd (3 at 2.97 and 1 at 3.16 Å), 3 Ca at 3.30 Å and 3 Eu at 3.72 Å", "Pb2": "4 Cd (3 at 2.98 and 1 at 3.27 Å), 3 Eu at 3.31 Å and 3 Ca at 3.69 Å"}, "lowest_mixture_of_other_formulas": [{"formula": "EuCdPb", "space_group": "P6_3mc", "share_of_atoms": 0.5, "formation_energy_eV_per_atom": -0.567, "structure_is_from": "the Materials Project"}, {"formula": "CaCdPb", "space_group": "P6_3mc", "share_of_atoms": 0.5, "formation_energy_eV_per_atom": -0.516, "structure_is_from": "our own calculations"}], "energy_above_that_mixture_meV_per_atom": -1}, "notes_on_the_results": {"notes": ["The formation energy is relative to fcc Ca, distorted bcc Eu (antiferromagnetic in r²SCAN), hcp Cd and fcc Pb.", "The relaxed crystal is itself among the listed phases, one from OQMD.", "The magnetic order is undecided, since the lowest states are too close to rank with confidence.", "It has no gap, as the valence and conduction bands overlap, by at least 0.29 eV.", "With spin–orbit coupling it has no gap, as the valence and conduction bands overlap by at least 0.27 eV. Without it there is none, as they overlap by at least 0.29 eV. The two overlaps come from different k-points, so a change in them needn't all be the coupling's."]}, "run_times": {"relaxation_and_ground_state": ["The learned potential PET-OMat, first guess at the structure, which DFT may not use (6 atoms): 8 s on 4 vCPUs (AMD EPYC).", "Our DFT code, r²SCAN single point, 5 runs (6 atoms, spin-polarised): from 15 s (75 k-points) to 72 s (700 k-points) on 4 vCPUs (Intel Xeon), summing to 3.6 min.", "Our DFT code, r²SCAN single point, 5 runs (spin-polarised): from 11 s (12 atoms, 192 k-points, light settings) to 48 s (12 atoms, 256 k-points, light settings) on 16 vCPUs (Intel Xeon), summing to 2.2 min.", "Our DFT code, r²SCAN relaxation (6 atoms, 288 k-points, spin-polarised, 6 steps): 36 s on 16 vCPUs (Intel Xeon).", "Our DFT code, r²SCAN single point with band energies, 3 runs (12 atoms, 400 k-points, spin-polarised): from 48 s (bands at 15 k-points) to 84 s (bands at 122 k-points) on 16 vCPUs (Intel Xeon), summing to 3.1 min.", "Our DFT code, r²SCAN single point with density of states (12 atoms, 72 k-points, 576-point k-mesh for the density of states, spin-polarised): 37 s on 16 vCPUs (Intel Xeon).", "Our DFT code, r²SCAN+SOC single point with density of states (12 atoms, 72 k-points, 576-point k-mesh for the density of states): 95 s on 16 vCPUs (Intel Xeon).", "Our DFT code, r²SCAN+SOC single point with band energies (12 atoms, 72 k-points, bands at 10 k-points): 32 s on 16 vCPUs (Intel Xeon).", "Together these used 2.6 vCPU-hours."]}}